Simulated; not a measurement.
{"formula": "RhPd3Pt4", "space_group": "Immm", "property": "orbital make-up of the electronic states", "method": {"name": "r²SCAN, with Löwdin's projections of the states", "program": "our DFT code", "known_error": "In our tests on 61 crystals, our DFT code and VASP agreed within 0.05 eV on a centre and 1 point on a share nine times in ten, but another choice of orbitals often changes a share by 10 to 60% of itself, and typically moves a centre by 0.1 eV, or by 0.3 for an early metal's d and 0.7 for a metal's p."}, "notes": ["Our DFT code projects the states on free atoms' orbitals, made orthogonal by Löwdin's method, and our own script averages over energy, so counts and shares are approximate.", "A shell's centre is the mean energy of the middle 80% of its filled states, over all its element's atoms, and its marks are the means around their 10% and 90% points. Its count includes its share of the bonds, so a formally empty shell has one too.", "Energies are from the Fermi level, and states are counted down to −12 eV. A shell may have gaps between its marks, so its centre is a mean and needn't be a level. Weight in a distant band can pull a mark far out, and the centre too.", "Densities of states are of both spins, and are converged to about 5%, except beside narrow peaks and in dips. Those at the Fermi level are averaged over about 0.1 eV, so beside a steep edge they take in its tail.", "The rest of the states lies in shells that aren't named, such as most elements' outer s, or in no orbital, as between the atoms. Most metals' empty p shells aren't projected on, so their neighbours' counts and shares take in part of that weight.", "These states are calculated without spin–orbit coupling, which would split Pt 5d."], "structure": {"cell": {"a": 2.727, "b": 4.7, "c": 18.889}, "sites": [["Rh", "2a", 0, 0, 0], ["Pd", "2c", 0.5, 0.5, 0], ["Pd", "4i", 0, 0, 0.2481], ["Pt", "4j", 0.5, 0, 0.1222], ["Pt", "4j", 0.5, 0, 0.374]], "relaxed_in": "r²SCAN", "starting_structure": "a calculated one from the Alexandria database"}, "values": {"filled_shells": {"Rh 4d": {"electrons_per_atom": 8.2, "centre_eV": -2.39, "lower_mark_eV": -5.1, "upper_mark_eV": -0.5}, "Pd 4d": {"electrons_per_atom": 9.2, "centre_eV": -2.71, "lower_mark_eV": -5.0, "upper_mark_eV": -0.7}, "Pt 5d": {"electrons_per_atom": 8.9, "centre_eV": -3.35, "lower_mark_eV": -5.8, "upper_mark_eV": -0.8}}, "states_at_the_fermi_level_per_eV_per_atom": 1.18, "mean_states_per_eV_per_atom_in_ranges_from_the_fermi_level": {"−1.5 to 0 eV": 1.71, "−0.3 to 0 eV": 1.23, "0 to 0.3 eV": 1.1, "0 to 1.5 eV": 0.6}, "shares_at_the_fermi_level_percent": {"Pt 5d": 40, "Pd 4d": 37, "Rh 4d": 15, "the rest": 7}, "states_at_the_fermi_level_per_eV_per_atom_of_its_element": {"Rh 4d": 1.44, "Pd 4d": 1.17, "Pt 5d": 0.96}}, "ground_state": {"method": "r²SCAN", "program": "our DFT code", "energy_above_hull_meV_per_atom": 64, "magnetic_order": "none"}, "notes_on_the_results": {"notes": ["Within 1.5 eV of the Fermi level the density of states, per eV and atom and averaged over about 0.1 eV, is highest (2.58) at −1.35 eV. It stays above half of that from −2.12 to −0.43 eV, which reaches beyond those 1.5 eV. Within 1.5 eV of the Fermi level it is lowest (0.24) at +1.20 eV."]}, "run_times": {"this_property": ["Our DFT code, r²SCAN single point with density of states (8 atoms, 13×13×13 k-mesh, 24×24×24 k-mesh for the density of states): 2.4 min on 16 vCPUs (Intel Xeon)."]}}